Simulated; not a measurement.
{"material": "amorphous Hf₀.₈Y₀.₂O₁.₃₈N₀.₃₅ on 4H-SiC", "family": "amorphous insulators on GaN and silicon carbide", "design": {"channel": "4H-SiC", "host": "Hf", "guest": "Y", "share": 0.2, "nitrogen": 0.2}, "what": "one periodic stack of amorphous Hf₀.₈Y₀.₂O₁.₃₈N₀.₃₅ and 4H-SiC(0001), with two interfaces", "formula": "Hf28Y7C120H24N15O56Si120", "method": "Quenched from the melt with the learned potential PET-MAD, and partly relaxed in r²SCAN with the channel's inner planes held. The barriers use this stack's line-up, HSE06 edges for the channel, and dielectric-dependent PBE0 edges for the vibrating glass. The channel is two mirrored halves, whose backs are capped with hydrogen and face each other across a gap.", "check_against_measurements": {"summary": "Barriers for holes were compared with 18 photoemission values from three groups, mostly of simple oxides on GaN. A change of insulator within one group's values was 0.63 eV off, against 1.03 eV for predicting no change, but among the metal oxides alone it was hardly better than predicting no change. Barriers for electrons failed the same check (1.6 eV off, no better than no change), and oxynitrides, the interface's own dipole and the other properties are unchecked.", "properties": {"barrier for holes": {"bar": "missed, with an error in a change of 0.63 eV, where 0.5 was allowed and predicting no change gives 1.03", "least_change_taken_as_resolved": "0.65 eV"}}, "failed": {"barrier for electrons": "an error in a change of 1.63 eV, against a bar of 0.50 and 1.60 for predicting no change"}}, "known_limit": "Against 12 measured cases on GaN and SiC, ten of this method's conduction edges were within about 0.8 eV, as often high as low. MgO's was about 3 eV too low, and that of an oxide of Al and Ti 1.5 eV too high. So a change in the barrier for electrons between insulators was no better than predicting none.", "caveats": ["By our own rule, a cell is partly crystallised if its cations' strongest Bragg peak is over half a perfect crystal's. Glassy ones have 0.15 to 0.4 of it, and some lie between.", "The hybrid's gaps of these glasses can miss those of real films by about 2 eV either way. Silica's is 9.9 eV against a measured 8.9 (Afanas'ev and Stesmans, 2000), and MgO's barriers on GaN are 2.3 eV for holes and 0.1 for electrons, against a measured 1.2 and 2.8 (Supardan and colleagues, 2019)."], "against_photoemission": "This very pair wasn't compared. In the check's HfO₂ on 4H-SiC, the insulator's conduction edge over the channel's valence edge is 0.23 eV above one group's measured value, and the barrier for holes is 0.57 eV above one group's measured value. Nitrogen moves the valence edge, and this design may miss by another amount.", "quench_ps": 13.8, "partly_crystallised": false, "strongest_bragg_peak_of_the_cations": 0.37, "barriers_ev": {"electrons": -0.203, "holes": 1.83}, "r2scan_gap_at_one_k_point_ev": 2.473, "largest_force_left_ev_angstrom": 0.076, "structure_from_learned_potential": {"lattice_angstrom": [[9.228, 5.328, 0.0], [-9.228, 5.328, 0.0], [0.0, 0.0, 44.008]], "sites_fractional": [["Si", 0.9983, 0.5035, 0.6227], ["Si", 0.1656, 0.8346, 0.6228], ["Si", 0.0029, 0.0059, 0.624], ["Si", 0.162, 0.3398, 0.6222], ["Si", 0.3332, 0.6696, 0.6234], ["Si", 0.335, 0.1676, 0.6223], ["Si", 0.491, 0.4971, 0.6253], ["Si", 0.6699, 0.8374, 0.6248], ["Si", 0.5017, 0.0024, 0.6237], ["Si", 0.6664, 0.3383, 0.6234], ["Si", 0.8325, 0.6712, 0.6233], ["Si", 0.8329, 0.1708, 0.6225], ["C", 0.167, 0.6698, 0.6088], ["C", 0.3337, 0.9996, 0.6091], ["C", 0.1686, 0.1717, 0.6091], ["C", 0.3311, 0.5039, 0.6087], ["C", 0.5012, 0.836, 0.6096], ["C", 0.4988, 0.3347, 0.6086], ["C", 0.6629, 0.6671, 0.6097], ["C", 0.8353, 0.0041, 0.6091], ["C", 0.6653, 0.1691, 0.6092], ["C", 0.8329, 0.5039, 0.6085], ["C", 0.0014, 0.8376, 0.609], ["C", 0.9955, 0.3363, 0.6079], ["Si", 0.1667, 0.6672, 0.5656], ["Si", 0.3334, 0.9996, 0.5657], ["Si", 0.167, 0.1676, 0.5659], ["Si", 0.3336, 0.501, 0.5659], ["Si", 0.5003, 0.8336, 0.5661], ["Si", 0.4999, 0.334, 0.5659], ["Si", 0.6655, 0.6665, 0.5665], ["Si", 0.8337, 0.0005, 0.566], ["Si", 0.6662, 0.1669, 0.5658], ["Si", 0.833, 0.5006, 0.5658], ["Si", 0.0001, 0.834, 0.5658], ["Si", 0.9989, 0.3336, 0.5653], ["C", 0.1667, 0.5, 0.5513], ["C", 0.3333, 0.8333, 0.5513], ["C", 0.1667, 1.0, 0.5513], ["C", 0.3333, 0.3333, 0.5513], ["C", 0.5, 0.6667, 0.5513], ["C", 0.5, 0.1667, 0.5513], ["C", 0.6667, 0.5, 0.5513], ["C", 0.8333, 0.8333, 0.5513], ["C", 0.6667, 1.0, 0.5513], ["C", 0.8333, 0.3333, 0.5513], ["C", 0.0, 0.6667, 0.5513], ["C", 0.0, 0.1667, 0.5513], ["Si", 0.1667, 0.5, 0.5083], ["Si", 0.3333, 0.8333, 0.5083], ["Si", 0.1667, 1.0, 0.5083], ["Si", 0.3333, 0.3333, 0.5083], ["Si", 0.5, 0.6667, 0.5083], ["Si", 0.5, 0.1667, 0.5083], ["Si", 0.6667, 0.5, 0.5083], ["Si", 0.8333, 0.8333, 0.5083], ["Si", 0.6667, 1.0, 0.5083], ["Si", 0.8333, 0.3333, 0.5083], ["Si", 0.0, 0.6667, 0.5083], ["Si", 0.0, 0.1667, 0.5083], ["C", 0.1667, 0.6667, 0.4939], ["C", 0.3333, 0.0, 0.4939], ["C", 0.1667, 0.1667, 0.4939], ["C", 0.3333, 0.5, 0.4939], ["C", 0.5, 0.8333, 0.4939], ["C", 0.5, 0.3333, 0.4939], ["C", 0.6667, 0.6667, 0.4939], ["C", 0.8333, 0.0, 0.4939], ["C", 0.6667, 0.1667, 0.4939], ["C", 0.8333, 0.5, 0.4939], ["C", 0.0, 0.8333, 0.4939], ["C", 0.0, 0.3333, 0.4939], ["Si", 0.1667, 0.6667, 0.4511], ["Si", 0.3333, 0.0, 0.4511], ["Si", 0.1667, 0.1667, 0.4511], ["Si", 0.3333, 0.5, 0.4511], ["Si", 0.5, 0.8333, 0.4511], ["Si", 0.5, 0.3333, 0.4511], ["Si", 0.6667, 0.6667, 0.4511], ["Si", 0.8333, 0.0, 0.4511], ["Si", 0.6667, 0.1667, 0.4511], ["Si", 0.8333, 0.5, 0.4511], ["Si", 0.0, 0.8333, 0.4511], ["Si", 0.0, 0.3333, 0.4511], ["C", 1.0, 0.5, 0.4369], ["C", 0.1667, 0.8333, 0.4369], ["C", 0.0, 0.0, 0.4369], ["C", 0.1667, 0.3333, 0.4369], ["C", 0.3333, 0.6667, 0.4369], ["C", 0.3333, 0.1667, 0.4369], ["C", 0.5, 0.5, 0.4369], ["C", 0.6667, 0.8333, 0.4369], ["C", 0.5, 1.0, 0.4369], ["C", 0.6667, 0.3333, 0.4369], ["C", 0.8333, 0.6667, 0.4369], ["C", 0.8333, 0.1667, 0.4369], ["Si", 1.0, 0.5, 0.3939], ["Si", 0.1667, 0.8333, 0.3939], ["Si", 0.0, 0.0, 0.3939], ["Si", 0.1667, 0.3333, 0.3939], ["Si", 0.3333, 0.6667, 0.3939], ["Si", 0.3333, 0.1667, 0.3939], ["Si", 0.5, 0.5, 0.3939], ["Si", 0.6667, 0.8333, 0.3939], ["Si", 0.5, 1.0, 0.3939], ["Si", 0.6667, 0.3333, 0.3939], ["Si", 0.8333, 0.6667, 0.3939], ["Si", 0.8333, 0.1667, 0.3939], ["C", 0.1667, 0.6667, 0.3795], ["C", 0.3333, 0.0, 0.3795], ["C", 0.1667, 0.1667, 0.3795], ["C", 0.3333, 0.5, 0.3795], ["C", 0.5, 0.8333, 0.3795], ["C", 0.5, 0.3333, 0.3795], ["C", 0.6667, 0.6667, 0.3795], ["C", 0.8333, 0.0, 0.3795], ["C", 0.6667, 0.1667, 0.3795], ["C", 0.8333, 0.5, 0.3795], ["C", 0.0, 0.8333, 0.3795], ["C", 0.0, 0.3333, 0.3795], ["H", 0.1667, 0.6667, 0.3552], ["H", 0.3333, 0.0, 0.3552], ["H", 0.1667, 0.1667, 0.3552], ["H", 0.3333, 0.5, 0.3552], ["H", 0.5, 0.8333, 0.3552], ["H", 0.5, 0.3333, 0.3552], ["H", 0.6667, 0.6667, 0.3552], ["H", 0.8333, 0.0, 0.3552], ["H", 0.6667, 0.1667, 0.3552], ["H", 0.8333, 0.5, 0.3552], ["H", 0.0, 0.8333, 0.3552], ["H", 0.0, 0.3333, 0.3552], ["Si", 0.0009, 0.5008, 0.0011], ["Si", 0.1663, 0.8327, 0.9986], ["Si", 0.9957, 0.9968, 0.0002], ["Si", 0.1636, 0.3329, 0.9998], ["Si", 0.334, 0.6651, 0.9996], ["Si", 0.3258, 0.1605, 0.9966], ["Si", 0.5003, 0.4973, 0.9968], ["Si", 0.6656, 0.8294, 0.0016], ["Si", 0.5052, 0.9986, 0.0001], ["Si", 0.6674, 0.3344, 0.9996], ["Si", 0.8345, 0.6655, 0.9995], ["Si", 0.8375, 0.1705, 0.0016], ["C", 0.1683, 0.6678, 0.0136], ["C", 0.3354, 0.9993, 0.0126], ["C", 0.1641, 0.1645, 0.0135], ["C", 0.3345, 0.4983, 0.0133], ["C", 0.5001, 0.8316, 0.0147], ["C", 0.4963, 0.3293, 0.0121], ["C", 0.6658, 0.663, 0.0137], ["C", 0.8312, 0.9993, 0.0144], ["C", 0.6684, 0.1682, 0.0142], ["C", 0.8328, 0.4992, 0.0144], ["C", 0.9999, 0.8322, 0.0141], ["C", 0.0008, 0.3348, 0.0155], ["Si", 0.1672, 0.6673, 0.0568], ["Si", 0.3337, 0.0002, 0.0563], ["Si", 0.1668, 0.1664, 0.0566], ["Si", 0.334, 0.4996, 0.0565], ["Si", 0.4996, 0.8329, 0.0574], ["Si", 0.4987, 0.3325, 0.0561], ["Si", 0.6661, 0.6654, 0.0569], ["Si", 0.8331, 0.9999, 0.0575], ["Si", 0.6668, 0.1673, 0.0573], ["Si", 0.8329, 0.4998, 0.0572], ["Si", 0.0001, 0.833, 0.057], ["Si", 0.0003, 0.3337, 0.0577], ["C", 0.1667, 0.5, 0.0714], ["C", 0.3333, 0.8333, 0.0714], ["C", 0.1667, 1.0, 0.0714], ["C", 0.3333, 0.3333, 0.0714], ["C", 0.5, 0.6667, 0.0714], ["C", 0.5, 0.1667, 0.0714], ["C", 0.6667, 0.5, 0.0714], ["C", 0.8333, 0.8333, 0.0714], ["C", 0.6667, 1.0, 0.0714], ["C", 0.8333, 0.3333, 0.0714], ["C", 0.0, 0.6667, 0.0714], ["C", 0.0, 0.1667, 0.0714], ["Si", 0.1667, 0.5, 0.1144], ["Si", 0.3333, 0.8333, 0.1144], ["Si", 0.1667, 1.0, 0.1144], ["Si", 0.3333, 0.3333, 0.1144], ["Si", 0.5, 0.6667, 0.1144], ["Si", 0.5, 0.1667, 0.1144], ["Si", 0.6667, 0.5, 0.1144], ["Si", 0.8333, 0.8333, 0.1144], ["Si", 0.6667, 1.0, 0.1144], ["Si", 0.8333, 0.3333, 0.1144], ["Si", 0.0, 0.6667, 0.1144], ["Si", 0.0, 0.1667, 0.1144], ["C", 0.1667, 0.6667, 0.1288], ["C", 0.3333, 0.0, 0.1288], ["C", 0.1667, 0.1667, 0.1288], ["C", 0.3333, 0.5, 0.1288], ["C", 0.5, 0.8333, 0.1288], ["C", 0.5, 0.3333, 0.1288], ["C", 0.6667, 0.6667, 0.1288], ["C", 0.8333, 0.0, 0.1288], ["C", 0.6667, 0.1667, 0.1288], ["C", 0.8333, 0.5, 0.1288], ["C", 0.0, 0.8333, 0.1288], ["C", 0.0, 0.3333, 0.1288], ["Si", 0.1667, 0.6667, 0.1717], ["Si", 0.3333, 0.0, 0.1717], ["Si", 0.1667, 0.1667, 0.1717], ["Si", 0.3333, 0.5, 0.1717], ["Si", 0.5, 0.8333, 0.1717], ["Si", 0.5, 0.3333, 0.1717], ["Si", 0.6667, 0.6667, 0.1717], ["Si", 0.8333, 0.0, 0.1717], ["Si", 0.6667, 0.1667, 0.1717], ["Si", 0.8333, 0.5, 0.1717], ["Si", 0.0, 0.8333, 0.1717], ["Si", 0.0, 0.3333, 0.1717], ["C", 1.0, 0.5, 0.1858], ["C", 0.1667, 0.8333, 0.1858], ["C", 0.0, 0.0, 0.1858], ["C", 0.1667, 0.3333, 0.1858], ["C", 0.3333, 0.6667, 0.1858], ["C", 0.3333, 0.1667, 0.1858], ["C", 0.5, 0.5, 0.1858], ["C", 0.6667, 0.8333, 0.1858], ["C", 0.5, 1.0, 0.1858], ["C", 0.6667, 0.3333, 0.1858], ["C", 0.8333, 0.6667, 0.1858], ["C", 0.8333, 0.1667, 0.1858], ["Si", 1.0, 0.5, 0.2289], ["Si", 0.1667, 0.8333, 0.2289], ["Si", 0.0, 0.0, 0.2289], ["Si", 0.1667, 0.3333, 0.2289], ["Si", 0.3333, 0.6667, 0.2289], ["Si", 0.3333, 0.1667, 0.2289], ["Si", 0.5, 0.5, 0.2289], ["Si", 0.6667, 0.8333, 0.2289], ["Si", 0.5, 1.0, 0.2289], ["Si", 0.6667, 0.3333, 0.2289], ["Si", 0.8333, 0.6667, 0.2289], ["Si", 0.8333, 0.1667, 0.2289], ["C", 0.1667, 0.6667, 0.2432], ["C", 0.3333, 0.0, 0.2432], ["C", 0.1667, 0.1667, 0.2432], ["C", 0.3333, 0.5, 0.2432], ["C", 0.5, 0.8333, 0.2432], ["C", 0.5, 0.3333, 0.2432], ["C", 0.6667, 0.6667, 0.2432], ["C", 0.8333, 0.0, 0.2432], ["C", 0.6667, 0.1667, 0.2432], ["C", 0.8333, 0.5, 0.2432], ["C", 0.0, 0.8333, 0.2432], ["C", 0.0, 0.3333, 0.2432], ["H", 0.1667, 0.6667, 0.2675], ["H", 0.3333, 0.0, 0.2675], ["H", 0.1667, 0.1667, 0.2675], ["H", 0.3333, 0.5, 0.2675], ["H", 0.5, 0.8333, 0.2675], ["H", 0.5, 0.3333, 0.2675], ["H", 0.6667, 0.6667, 0.2675], ["H", 0.8333, 0.0, 0.2675], ["H", 0.6667, 0.1667, 0.2675], ["H", 0.8333, 0.5, 0.2675], ["H", 0.0, 0.8333, 0.2675], ["H", 0.0, 0.3333, 0.2675], ["N", 0.0141, 0.1804, 0.722], ["O", 0.1598, 0.8408, 0.9615], ["O", 0.1593, 0.358, 0.7774], ["O", 0.9798, 0.9844, 0.9629], ["Hf", 0.9899, 0.8355, 0.6887], ["Hf", 0.0024, 0.6488, 0.8774], ["O", 0.3606, 0.5558, 0.8382], ["Hf", 0.3023, 0.3668, 0.8121], ["O", 0.8787, 0.6612, 0.8432], ["O", 0.1339, 0.2991, 0.8434], ["O", 0.8439, 0.9936, 0.9041], ["Hf", 0.1502, 0.6388, 0.6909], ["O", 0.7418, 0.3742, 0.8368], ["O", 0.6768, 0.5376, 0.7284], ["N", 0.4767, 0.0806, 0.87], ["O", 0.8277, 0.1748, 0.6611], ["O", 0.6806, 0.4034, 0.7794], ["O", 0.6708, 0.7028, 0.8296], ["Y", 0.7138, 0.7576, 0.7516], ["O", 0.5027, 0.006, 0.6625], ["Hf", 0.9937, 0.3294, 0.7449], ["Hf", 0.8498, 0.5282, 0.7487], ["O", 0.1356, 0.8674, 0.8123], ["O", 0.0037, 0.6729, 0.7168], ["Y", 0.483, 0.2821, 0.7539], ["O", 0.7189, 0.1813, 0.9158], ["Y", 0.3743, 0.0696, 0.8202], ["N", 0.8622, 0.4779, 0.9036], ["O", 0.4759, 0.5402, 0.7846], ["O", 0.4698, 0.3456, 0.8275], ["Hf", 0.6827, 0.2655, 0.8761], ["O", 0.3258, 0.8277, 0.7093], ["O", 0.3304, 0.6816, 0.6617], ["Hf", 0.4881, 0.6643, 0.934], ["O", 0.8299, 0.6548, 0.9625], ["N", 0.8352, 0.6783, 0.6621], ["N", 0.1866, 0.0261, 0.7189], ["N", 0.079, 0.5517, 0.8408], ["O", 0.0639, 0.3457, 0.9015], ["Hf", 0.9216, 0.3578, 0.9316], ["Y", 0.4944, 0.1504, 0.9342], ["Y", 0.2438, 0.2669, 0.6863], ["O", 0.3558, 0.523, 0.9027], ["N", 0.4718, 0.4744, 0.6638], ["Y", 0.2829, 0.3204, 0.9301], ["O", 0.1663, 0.5093, 0.7232], ["O", 0.3323, 0.1491, 0.6599], ["O", 0.5094, 0.1691, 0.7153], ["O", 0.5667, 0.3364, 0.9041], ["O", 0.8588, 0.8671, 0.7161], ["O", 0.1497, 0.3331, 0.9631], ["Hf", 0.652, 0.0606, 0.7608], ["O", 0.9987, 0.5227, 0.7782], ["O", 0.6247, 0.8767, 0.779], ["Hf", 0.1607, 0.6854, 0.8053], ["O", 0.1661, 0.834, 0.6626], ["O", 0.9992, 0.4963, 0.9642], ["Hf", 0.6974, 0.2153, 0.6915], ["N", 0.5098, 0.5011, 0.9568], ["Hf", 0.3353, 0.0112, 0.693], ["Hf", 0.113, 0.1061, 0.7519], ["O", 0.5337, 0.0041, 0.9627], ["Hf", 0.4309, 0.8752, 0.8728], ["Y", 0.9175, 0.3368, 0.8196], ["Hf", 0.6982, 0.5187, 0.931], ["Hf", 0.5144, 0.8286, 0.6908], ["O", 0.5042, 0.6883, 0.7247], ["O", 0.6609, 0.8282, 0.9635], ["Hf", 0.2094, 0.5082, 0.8711], ["O", 0.5006, 0.0955, 0.7798], ["N", 0.6686, 0.0137, 0.7161], ["Hf", 0.4953, 0.7355, 0.8122], ["O", 0.035, 0.8202, 0.8997], ["O", 0.8453, 0.1773, 0.9637], ["O", 0.671, 0.6615, 0.904], ["O", 0.0131, 0.5174, 0.6597], ["O", 0.3339, 0.35, 0.7334], ["N", 0.3051, 0.1436, 0.9566], ["O", 0.3146, 0.6645, 0.7815], ["Hf", 0.8533, 0.0276, 0.689], ["O", 0.5925, 0.8749, 0.8475], ["Hf", 0.3403, 0.5353, 0.7485], ["Hf", 0.6806, 0.5092, 0.8176], ["O", 0.1443, 0.1279, 0.9016], ["Hf", 0.6575, 0.513, 0.6819], ["Hf", 0.7066, 0.999, 0.9359], ["O", 0.3495, 0.6696, 0.9626], ["Hf", 0.9331, 0.8411, 0.815], ["O", 0.9119, 0.9598, 0.8491], ["O", 0.8402, 0.2058, 0.8606], ["O", 0.2764, 0.1809, 0.7874], ["O", 0.8435, 0.1973, 0.7785], ["O", 0.2303, 0.7027, 0.8866], ["O", 0.3596, 0.8333, 0.8267], ["Hf", 0.9949, 0.147, 0.8756], ["O", 0.8227, 0.6734, 0.7837], ["N", 0.5572, 0.8493, 0.9056], ["N", 0.0081, 0.0103, 0.6633], ["N", 0.6729, 0.3462, 0.6624], ["Hf", 0.7135, 0.8217, 0.8746], ["N", 0.6751, 0.8572, 0.6634], ["O", 0.1473, 0.3475, 0.6583], ["Hf", 0.1071, 0.9593, 0.9347], ["N", 0.8211, 0.3451, 0.7268], ["O", 0.6707, 0.3383, 0.9615], ["O", 0.9505, 0.959, 0.7777]]}, "structure_after_r2scan": {"lattice_angstrom": [[9.228, 5.328, 0.0], [-9.228, 5.328, 0.0], [0.0, 0.0, 44.008]], "sites_fractional": [["Si", 0.9987, 0.5021, 0.6224], ["Si", 0.1655, 0.8331, 0.6225], ["Si", 0.0025, 0.0043, 0.6238], ["Si", 0.1627, 0.3385, 0.6221], ["Si", 0.3329, 0.668, 0.623], ["Si", 0.335, 0.1661, 0.6221], ["Si", 0.492, 0.4959, 0.6248], ["Si", 0.6692, 0.8359, 0.6245], ["Si", 0.5015, 0.0012, 0.6234], ["Si", 0.6665, 0.3369, 0.623], ["Si", 0.8319, 0.6689, 0.6229], ["Si", 0.833, 0.1695, 0.6223], ["C", 0.1669, 0.6685, 0.6087], ["C", 0.3335, 0.9984, 0.609], ["C", 0.1687, 0.1705, 0.6091], ["C", 0.3314, 0.5027, 0.6085], ["C", 0.5007, 0.8348, 0.6095], ["C", 0.4988, 0.3332, 0.6084], ["C", 0.6631, 0.6661, 0.6095], ["C", 0.8349, 0.003, 0.609], ["C", 0.6657, 0.1678, 0.6091], ["C", 0.8333, 0.5026, 0.6083], ["C", 0.0011, 0.8361, 0.609], ["C", 0.9961, 0.335, 0.6079], ["Si", 0.1667, 0.667, 0.5655], ["Si", 0.3334, 0.9993, 0.5656], ["Si", 0.167, 0.1674, 0.5658], ["Si", 0.3336, 0.5008, 0.5657], ["Si", 0.5002, 0.8334, 0.566], ["Si", 0.4999, 0.3336, 0.5657], ["Si", 0.6655, 0.6663, 0.5663], ["Si", 0.8337, 0.0003, 0.5659], ["Si", 0.6663, 0.1667, 0.5657], ["Si", 0.8331, 0.5003, 0.5656], ["Si", 0.0001, 0.8337, 0.5657], ["Si", 0.9989, 0.3334, 0.5653], ["C", 0.1667, 0.5, 0.5513], ["C", 0.3333, 0.8333, 0.5513], ["C", 0.1667, 1.0, 0.5513], ["C", 0.3333, 0.3333, 0.5513], ["C", 0.5, 0.6667, 0.5513], ["C", 0.5, 0.1667, 0.5513], ["C", 0.6667, 0.5, 0.5513], ["C", 0.8333, 0.8333, 0.5513], ["C", 0.6667, 1.0, 0.5513], ["C", 0.8333, 0.3333, 0.5513], ["C", 0.0, 0.6667, 0.5513], ["C", 0.0, 0.1667, 0.5513], ["Si", 0.1667, 0.5, 0.5083], ["Si", 0.3333, 0.8333, 0.5083], ["Si", 0.1667, 1.0, 0.5083], ["Si", 0.3333, 0.3333, 0.5083], ["Si", 0.5, 0.6667, 0.5083], ["Si", 0.5, 0.1667, 0.5083], ["Si", 0.6667, 0.5, 0.5083], ["Si", 0.8333, 0.8333, 0.5083], ["Si", 0.6667, 1.0, 0.5083], ["Si", 0.8333, 0.3333, 0.5083], ["Si", 0.0, 0.6667, 0.5083], ["Si", 0.0, 0.1667, 0.5083], ["C", 0.1667, 0.6667, 0.4939], ["C", 0.3333, 0.0, 0.4939], ["C", 0.1667, 0.1667, 0.4939], ["C", 0.3333, 0.5, 0.4939], ["C", 0.5, 0.8333, 0.4939], ["C", 0.5, 0.3333, 0.4939], ["C", 0.6667, 0.6667, 0.4939], ["C", 0.8333, 0.0, 0.4939], ["C", 0.6667, 0.1667, 0.4939], ["C", 0.8333, 0.5, 0.4939], ["C", 0.0, 0.8333, 0.4939], ["C", 0.0, 0.3333, 0.4939], ["Si", 0.1667, 0.6667, 0.4511], ["Si", 0.3333, 0.0, 0.4511], ["Si", 0.1667, 0.1667, 0.4511], ["Si", 0.3333, 0.5, 0.4511], ["Si", 0.5, 0.8333, 0.4511], ["Si", 0.5, 0.3333, 0.4511], ["Si", 0.6667, 0.6667, 0.4511], ["Si", 0.8333, 0.0, 0.4511], ["Si", 0.6667, 0.1667, 0.4511], ["Si", 0.8333, 0.5, 0.4511], ["Si", 0.0, 0.8333, 0.4511], ["Si", 0.0, 0.3333, 0.4511], ["C", 1.0, 0.5, 0.4369], ["C", 0.1667, 0.8333, 0.4369], ["C", 0.0, 0.0, 0.4369], ["C", 0.1667, 0.3333, 0.4369], ["C", 0.3333, 0.6667, 0.4369], ["C", 0.3333, 0.1667, 0.4369], ["C", 0.5, 0.5, 0.4369], ["C", 0.6667, 0.8333, 0.4369], ["C", 0.5, 1.0, 0.4369], ["C", 0.6667, 0.3333, 0.4369], ["C", 0.8333, 0.6667, 0.4369], ["C", 0.8333, 0.1667, 0.4369], ["Si", 1.0, 0.5, 0.3939], ["Si", 0.1667, 0.8333, 0.3939], ["Si", 0.0, 0.0, 0.3939], ["Si", 0.1667, 0.3333, 0.3939], ["Si", 0.3333, 0.6667, 0.3939], ["Si", 0.3333, 0.1667, 0.3939], ["Si", 0.5, 0.5, 0.3939], ["Si", 0.6667, 0.8333, 0.3939], ["Si", 0.5, 1.0, 0.3939], ["Si", 0.6667, 0.3333, 0.3939], ["Si", 0.8333, 0.6667, 0.3939], ["Si", 0.8333, 0.1667, 0.3939], ["C", 0.1667, 0.6667, 0.3795], ["C", 0.3333, 0.0, 0.3795], ["C", 0.1667, 0.1667, 0.3795], ["C", 0.3333, 0.5, 0.3795], ["C", 0.5, 0.8333, 0.3795], ["C", 0.5, 0.3333, 0.3795], ["C", 0.6667, 0.6667, 0.3795], ["C", 0.8333, 0.0, 0.3795], ["C", 0.6667, 0.1667, 0.3795], ["C", 0.8333, 0.5, 0.3795], ["C", 0.0, 0.8333, 0.3795], ["C", 0.0, 0.3333, 0.3795], ["H", 0.1667, 0.6667, 0.3552], ["H", 0.3333, 0.0, 0.3552], ["H", 0.1667, 0.1667, 0.3552], ["H", 0.3333, 0.5, 0.3552], ["H", 0.5, 0.8333, 0.3552], ["H", 0.5, 0.3333, 0.3552], ["H", 0.6667, 0.6667, 0.3552], ["H", 0.8333, 0.0, 0.3552], ["H", 0.6667, 0.1667, 0.3552], ["H", 0.8333, 0.5, 0.3552], ["H", 0.0, 0.8333, 0.3552], ["H", 0.0, 0.3333, 0.3552], ["Si", 0.0006, 0.4998, 0.0011], ["Si", 0.1669, 0.8319, 0.9989], ["Si", 0.9961, 0.996, 0.0003], ["Si", 0.1634, 0.3324, 0.9998], ["Si", 0.3341, 0.6639, 0.9996], ["Si", 0.3268, 0.1593, 0.9967], ["Si", 0.5013, 0.4964, 0.997], ["Si", 0.6657, 0.8285, 0.0016], ["Si", 0.5056, 0.9972, 0.0], ["Si", 0.6678, 0.3332, 0.9998], ["Si", 0.835, 0.6647, 0.9996], ["Si", 0.8376, 0.1692, 0.0018], ["C", 0.1683, 0.6667, 0.0135], ["C", 0.3361, 0.9982, 0.0126], ["C", 0.1643, 0.1641, 0.0133], ["C", 0.3345, 0.4973, 0.0132], ["C", 0.5, 0.8304, 0.0146], ["C", 0.497, 0.3285, 0.0122], ["C", 0.6667, 0.6627, 0.0137], ["C", 0.8316, 0.9983, 0.0144], ["C", 0.6686, 0.1671, 0.0142], ["C", 0.8331, 0.4986, 0.0145], ["C", 0.0004, 0.8316, 0.0141], ["C", 0.001, 0.3341, 0.0155], ["Si", 0.1672, 0.667, 0.0569], ["Si", 0.3339, 0.0, 0.0564], ["Si", 0.1668, 0.1663, 0.0566], ["Si", 0.3339, 0.4993, 0.0565], ["Si", 0.4996, 0.8327, 0.0574], ["Si", 0.4987, 0.3322, 0.0561], ["Si", 0.6662, 0.6653, 0.0569], ["Si", 0.8331, 0.9996, 0.0575], ["Si", 0.6668, 0.167, 0.0572], ["Si", 0.833, 0.4997, 0.0572], ["Si", 0.0, 0.8328, 0.057], ["Si", 0.0003, 0.3336, 0.0578], ["C", 0.1667, 0.5, 0.0714], ["C", 0.3333, 0.8333, 0.0714], ["C", 0.1667, 1.0, 0.0714], ["C", 0.3333, 0.3333, 0.0714], ["C", 0.5, 0.6667, 0.0714], ["C", 0.5, 0.1667, 0.0714], ["C", 0.6667, 0.5, 0.0714], ["C", 0.8333, 0.8333, 0.0714], ["C", 0.6667, 1.0, 0.0714], ["C", 0.8333, 0.3333, 0.0714], ["C", 0.0, 0.6667, 0.0714], ["C", 0.0, 0.1667, 0.0714], ["Si", 0.1667, 0.5, 0.1144], ["Si", 0.3333, 0.8333, 0.1144], ["Si", 0.1667, 1.0, 0.1144], ["Si", 0.3333, 0.3333, 0.1144], ["Si", 0.5, 0.6667, 0.1144], ["Si", 0.5, 0.1667, 0.1144], ["Si", 0.6667, 0.5, 0.1144], ["Si", 0.8333, 0.8333, 0.1144], ["Si", 0.6667, 1.0, 0.1144], ["Si", 0.8333, 0.3333, 0.1144], ["Si", 0.0, 0.6667, 0.1144], ["Si", 0.0, 0.1667, 0.1144], ["C", 0.1667, 0.6667, 0.1288], ["C", 0.3333, 0.0, 0.1288], ["C", 0.1667, 0.1667, 0.1288], ["C", 0.3333, 0.5, 0.1288], ["C", 0.5, 0.8333, 0.1288], ["C", 0.5, 0.3333, 0.1288], ["C", 0.6667, 0.6667, 0.1288], ["C", 0.8333, 0.0, 0.1288], ["C", 0.6667, 0.1667, 0.1288], ["C", 0.8333, 0.5, 0.1288], ["C", 0.0, 0.8333, 0.1288], ["C", 0.0, 0.3333, 0.1288], ["Si", 0.1667, 0.6667, 0.1717], ["Si", 0.3333, 0.0, 0.1717], ["Si", 0.1667, 0.1667, 0.1717], ["Si", 0.3333, 0.5, 0.1717], ["Si", 0.5, 0.8333, 0.1717], ["Si", 0.5, 0.3333, 0.1717], ["Si", 0.6667, 0.6667, 0.1717], ["Si", 0.8333, 0.0, 0.1717], ["Si", 0.6667, 0.1667, 0.1717], ["Si", 0.8333, 0.5, 0.1717], ["Si", 0.0, 0.8333, 0.1717], ["Si", 0.0, 0.3333, 0.1717], ["C", 1.0, 0.5, 0.1858], ["C", 0.1667, 0.8333, 0.1858], ["C", 0.0, 0.0, 0.1858], ["C", 0.1667, 0.3333, 0.1858], ["C", 0.3333, 0.6667, 0.1858], ["C", 0.3333, 0.1667, 0.1858], ["C", 0.5, 0.5, 0.1858], ["C", 0.6667, 0.8333, 0.1858], ["C", 0.5, 1.0, 0.1858], ["C", 0.6667, 0.3333, 0.1858], ["C", 0.8333, 0.6667, 0.1858], ["C", 0.8333, 0.1667, 0.1858], ["Si", 1.0, 0.5, 0.2289], ["Si", 0.1667, 0.8333, 0.2289], ["Si", 0.0, 0.0, 0.2289], ["Si", 0.1667, 0.3333, 0.2289], ["Si", 0.3333, 0.6667, 0.2289], ["Si", 0.3333, 0.1667, 0.2289], ["Si", 0.5, 0.5, 0.2289], ["Si", 0.6667, 0.8333, 0.2289], ["Si", 0.5, 1.0, 0.2289], ["Si", 0.6667, 0.3333, 0.2289], ["Si", 0.8333, 0.6667, 0.2289], ["Si", 0.8333, 0.1667, 0.2289], ["C", 0.1667, 0.6667, 0.2432], ["C", 0.3333, 0.0, 0.2432], ["C", 0.1667, 0.1667, 0.2432], ["C", 0.3333, 0.5, 0.2432], ["C", 0.5, 0.8333, 0.2432], ["C", 0.5, 0.3333, 0.2432], ["C", 0.6667, 0.6667, 0.2432], ["C", 0.8333, 0.0, 0.2432], ["C", 0.6667, 0.1667, 0.2432], ["C", 0.8333, 0.5, 0.2432], ["C", 0.0, 0.8333, 0.2432], ["C", 0.0, 0.3333, 0.2432], ["H", 0.1667, 0.6667, 0.2675], ["H", 0.3333, 0.0, 0.2675], ["H", 0.1667, 0.1667, 0.2675], ["H", 0.3333, 0.5, 0.2675], ["H", 0.5, 0.8333, 0.2675], ["H", 0.5, 0.3333, 0.2675], ["H", 0.6667, 0.6667, 0.2675], ["H", 0.8333, 0.0, 0.2675], ["H", 0.6667, 0.1667, 0.2675], ["H", 0.8333, 0.5, 0.2675], ["H", 0.0, 0.8333, 0.2675], ["H", 0.0, 0.3333, 0.2675], ["N", 0.0157, 0.1756, 0.7216], ["O", 0.1611, 0.8398, 0.9618], ["O", 0.1613, 0.3515, 0.7771], ["O", 0.9806, 0.9837, 0.9628], ["Hf", 0.9898, 0.8309, 0.688], ["Hf", 0.0086, 0.6447, 0.8773], ["O", 0.3653, 0.5485, 0.8381], ["Hf", 0.3062, 0.3609, 0.8115], ["O", 0.8833, 0.6544, 0.843], ["O", 0.1409, 0.291, 0.8434], ["O", 0.8485, 0.9907, 0.9044], ["Hf", 0.1507, 0.634, 0.6907], ["O", 0.745, 0.3668, 0.8366], ["O", 0.678, 0.5333, 0.7287], ["N", 0.4818, 0.0757, 0.8702], ["O", 0.8273, 0.1709, 0.6609], ["O", 0.6856, 0.3976, 0.7792], ["O", 0.6759, 0.6976, 0.8293], ["Y", 0.7158, 0.7514, 0.7513], ["O", 0.5035, 0.0042, 0.6622], ["Hf", 0.9944, 0.3245, 0.7445], ["Hf", 0.8541, 0.526, 0.7481], ["O", 0.1374, 0.8608, 0.8121], ["O", 0.0054, 0.6711, 0.7164], ["Y", 0.4858, 0.2767, 0.7541], ["O", 0.7255, 0.1802, 0.9161], ["Y", 0.3768, 0.0641, 0.8199], ["N", 0.8692, 0.4729, 0.9033], ["O", 0.4775, 0.5337, 0.7842], ["O", 0.4736, 0.3382, 0.8266], ["Hf", 0.6898, 0.2631, 0.8765], ["O", 0.3255, 0.8243, 0.7088], ["O", 0.3303, 0.6793, 0.6613], ["Hf", 0.489, 0.662, 0.9344], ["O", 0.8316, 0.6546, 0.9625], ["N", 0.8336, 0.6733, 0.6619], ["N", 0.1868, 0.022, 0.7185], ["N", 0.0843, 0.5453, 0.8402], ["O", 0.069, 0.3388, 0.9014], ["Hf", 0.9302, 0.3543, 0.9323], ["Y", 0.4965, 0.149, 0.9341], ["Y", 0.2416, 0.2619, 0.6863], ["O", 0.3595, 0.5205, 0.9027], ["N", 0.476, 0.4742, 0.6635], ["Y", 0.2826, 0.3174, 0.9304], ["O", 0.1699, 0.5036, 0.7224], ["O", 0.3316, 0.1465, 0.6597], ["O", 0.5109, 0.1698, 0.7144], ["O", 0.5731, 0.3347, 0.9038], ["O", 0.8592, 0.8627, 0.7155], ["O", 0.1486, 0.3335, 0.9628], ["Hf", 0.6522, 0.051, 0.7609], ["O", 0.0028, 0.5191, 0.7775], ["O", 0.6268, 0.8692, 0.779], ["Hf", 0.1642, 0.6802, 0.8049], ["O", 0.1659, 0.8313, 0.6622], ["O", 0.9988, 0.4951, 0.9641], ["Hf", 0.6991, 0.2149, 0.6908], ["N", 0.5115, 0.4989, 0.9569], ["Hf", 0.3371, 0.0087, 0.6925], ["Hf", 0.1148, 0.101, 0.7517], ["O", 0.5355, 0.0031, 0.9625], ["Hf", 0.4354, 0.87, 0.8726], ["Y", 0.92, 0.33, 0.8193], ["Hf", 0.7009, 0.5156, 0.9314], ["Hf", 0.5137, 0.823, 0.6906], ["O", 0.5055, 0.6832, 0.7246], ["O", 0.6614, 0.8261, 0.9636], ["Hf", 0.2134, 0.4998, 0.8708], ["O", 0.5022, 0.0885, 0.7794], ["N", 0.6672, 0.0095, 0.716], ["Hf", 0.4986, 0.7282, 0.8122], ["O", 0.0432, 0.8169, 0.8998], ["O", 0.8476, 0.1752, 0.964], ["O", 0.676, 0.6582, 0.9042], ["O", 0.0126, 0.5148, 0.6596], ["O", 0.3357, 0.3436, 0.7333], ["N", 0.3069, 0.1426, 0.9567], ["O", 0.3174, 0.6575, 0.7814], ["Hf", 0.8546, 0.0251, 0.6888], ["O", 0.5952, 0.867, 0.8476], ["Hf", 0.3418, 0.5295, 0.7481], ["Hf", 0.6846, 0.5022, 0.8173], ["O", 0.1485, 0.1235, 0.9018], ["Hf", 0.6578, 0.5099, 0.6821], ["Hf", 0.7106, 0.9972, 0.936], ["O", 0.3497, 0.6669, 0.9625], ["Hf", 0.9346, 0.8343, 0.8148], ["O", 0.9163, 0.9538, 0.8493], ["O", 0.8458, 0.2002, 0.8603], ["O", 0.2785, 0.1747, 0.787], ["O", 0.844, 0.1916, 0.7777], ["O", 0.2341, 0.696, 0.8858], ["O", 0.3641, 0.8283, 0.8264], ["Hf", 0.9994, 0.1403, 0.8755], ["O", 0.8251, 0.668, 0.7833], ["N", 0.563, 0.8467, 0.9056], ["N", 0.0075, 0.0075, 0.6631], ["N", 0.6728, 0.3447, 0.662], ["Hf", 0.718, 0.8183, 0.8751], ["N", 0.674, 0.8534, 0.6634], ["O", 0.1495, 0.3459, 0.6584], ["Hf", 0.1079, 0.9563, 0.9352], ["N", 0.8277, 0.3465, 0.7254], ["O", 0.6704, 0.3361, 0.9617], ["O", 0.9531, 0.9534, 0.7775]]}, "definitions": "The barrier for holes is the channel's valence edge less the insulator's, and that for electrons is the insulator's conduction edge less the channel's. By our own rule, the glass's valence edge passes over one filled level for every 20 anions, which in oxides usually puts it 0.2 to 0.7 eV under the highest, and with nitrogen can put it further. Its conduction edge passes over up to as many empty levels that are spread over fewer than ten atoms.", "run_times": ["r²SCAN and HSE06 on the channel's crystal (8 atoms): 8 s on 16 vCPUs (Intel Xeon).", "melt, quench and vibrations of the glass with PET-MAD, 6 runs (101 atoms): 1,137 to 1,659 s each on 4 vCPUs (AMD EPYC, Intel Xeon).", "r²SCAN relaxation of the glass in the DFT code, 6 runs (101 atoms): 248 to 1,466 s each on 16 vCPUs (Intel Xeon).", "levels of the glass in the DFT code, once with HSE06 and twice with dielectric-dependent PBE0, 6 runs (101 atoms): 626 to 1,851 s each on 16 vCPUs (Intel Xeon).", "melt and quench of the insulator on the channel with PET-MAD, 10 runs (274 atoms): 930 to 1,544 s each on 16 vCPUs (AMD EPYC, Intel Xeon).", "r²SCAN relaxation of the stack in the DFT code, 10 runs (370 atoms): 264 to 999 s each on 16 vCPUs (Intel Xeon)."]}